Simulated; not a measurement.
{"formula": "Mg2MnWO6", "space_group": "R3", "property": "magnetocrystalline anisotropy and orbital moments", "method": {"name": "r²SCAN with spin–orbit coupling, in the projected form, by second variation", "program": "dft", "known_error": "On insulators with first-row d³ or high-spin d⁵ ions in our tests, it missed the measured anisotropy by up to 0.35 meV per magnetic atom. On eight of those in the DFT code, second variation missed by up to 0.13 meV, which was half of that crystal's measured value, and gave the wrong sign for one with a tiny anisotropy. r²SCAN has no unique form for spins that can tilt. On 60 random magnets with small cells, in the DFT code but with older PAW data and coarser k-meshes, the spin–orbit part in its multicollinear form, which we trust less, differed from the projected form's by a median of 21%, and had the other sign for 6. In the projected form, second variation came within 10% of self-consistent runs for 56 of the 58 of those that had both."}, "notes": ["Spin–orbit coupling is added to the collinear state by second variation. In r²SCAN the spin moments within atomic spheres are Mn ±4.04 μB. This calculation leaves out the U, so its moments and gap differ from the ground state's. Without spin–orbit coupling, and on a rough k-mesh, the gap is about 1.9 eV.", "With so heavy an element, second variation can be a third off a self-consistent result.", "The anisotropy is for 0 K, and includes the dipolar energy.", "The remaining notes are on the crystal's structure and ground state.", "In our tests on oxides of divalent Mn or Ni, the gap in r²SCAN with a U was mostly too narrow, by up to 1.8 eV.", "With spin–orbit coupling a gap in r²SCAN+U is usually too narrow, so it needn't be nearer the real one than the gap without.", "r²SCAN+U can choose the wrong magnetic order, or give one to a crystal that really has none."], "caution": "Some of these results are doubtful; see the notes after them.", "structure": {"cell": {"a": 5.182, "c": 14.025}, "sites": [["Mg", "3a", 0, 0, 0], ["Mg", "3a", 0, 0, 0.4999], ["Mn", "3a", 0, 0, 0.2167], ["W", "3a", 0, 0, 0.7035], ["O", "9b", 0.0035, 0.6424, 0.4338], ["O", "9b", 0.0077, 0.291, 0.6093]], "relaxed_in": "r²SCAN+U (U = 1.7 eV on Mn and 3 eV on W)", "starting_structure": "a calculated one from the Materials Project"}, "values": {"anisotropy_constant_MJ_per_m3": -0.095, "anisotropy_energy_meV_per_magnetic_atom": -0.064, "easy_plane_at_right_angles_to": "c", "direction_is_clear_of_the_known_error": false}, "ground_state": {"method": "r²SCAN+U", "program": "dft", "energy_above_hull_meV_per_atom": 17, "magnetic_order": "antiferromagnetic"}, "notes_on_the_results": {"notes": ["In the calculated order, spins are parallel out to 5.18 Å, and opposed in all of the Mn–Mn pairs at 5.55 Å and in all at 7.59 Å. The real crystal's pattern can be another.", "The spins come out lying in the plane at right angles to c. Along c they cost 0.064 meV per magnetic atom more, so K = −0.095 MJ/m³. In our tests on insulators semilocal functionals have missed by as much as this K, so which direction is easiest is in some doubt.", "In meV per magnetic atom, the energy along a less that along c is made of +0.010 from spin–orbit coupling in second variation and −0.074 from the dipolar fields between the atoms (without a sample's shape). Half the change in each element's spin–orbit energy is Mg +0.000, Mn −0.012, W +0.016, O +0.004. That splits what two elements cause together equally between them, and would add up to the first part if second order were exact.", "Orbital moments projected on orthogonalised (Löwdin) atomic orbitals are all under 0.002 μB.", "The dipolar part is summed over the spin density of the run without spin–orbit coupling. It leaves out each atom's field on itself, taking an atom to be all the points that lie nearest to it. With touching spheres as the atoms, it would be −0.066 meV per magnetic atom, in place of −0.074.", "In its projected form, r²SCAN sees the spin density only along the direction that is being tested, so a tilt of the spins away from that direction has no exchange field.", "The finest k-mesh has 392 points, with a smearing of 0.05 eV. The directions are compared by their free energies at that smearing. The PAW data and the cutoff, of 594 eV, are the defaults of the DFT code."]}, "run_times": {"this_property": ["r²SCAN single point (20 atoms, 49 k-points, spin-polarised): 25 s on 4 vCPUs (Intel Xeon).", "NumPy and SciPy, dipolar sum over the spin density: 16 s on 4 vCPUs (Intel Xeon).", "r²SCAN single point with force-theorem magnetic anisotropy, continued from the converged state, 2 runs (20 atoms, 49 k-points, spin-polarised): 1.9 min and 6.9 min (392-point k-mesh for the non-self-consistent bands) on 4 vCPUs (Intel Xeon).", "Together these used 38 vCPU-minutes."]}}